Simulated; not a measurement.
{"formula": "YBi2Cu2O4Se2", "space_group": "I4/mmm", "property": "plasma frequency and Fermi velocity", "method": {"name": "r²SCAN", "program": "The DFT code and BoltzTraP2 26.3.1", "known_error": "In our tests on 28 metals, its plasma frequencies missed the measured ones by 13% in the median and were mostly too high, most of all in the magnets Fe and FeSn, at 1.7 and 2.6 times the measured."}, "notes": ["BoltzTraP2 interpolated the bands from 273 irreducible k-points. The sums over the Fermi surface are at 300 K, without spin–orbit coupling. The plasma frequency is Drude's, unscreened. All electrons are taken to have one mean free path λ, which isn't calculated. Correlations that make electrons heavier are left out."], "values": {"plasma_frequency_eV": 1.84, "rms_fermi_velocity_1e5_m_per_s": 3.32, "resistivity_times_mean_free_path_1e-16_ohm_m2": 49.9, "lowest_plasma_frequency_eV": 0.33, "highest_plasma_frequency_eV": 2.24, "resistivity_times_mean_free_path_along_best_axis_1e-16_ohm_m2": 33.7, "resistivity_times_mean_free_path_along_worst_axis_1e-16_ohm_m2": null}, "structure": {"cell": {"a": 3.865, "c": 24.866}, "sites": [["Y", "2a", 0, 0, 0], ["Bi", "4e", 0, 0, 0.3998], ["Cu", "4d", 0, 0.5, 0.25], ["O", "8g", 0, 0.5, 0.0555], ["Se", "4e", 0, 0, 0.1896]], "relaxed_in": "r²SCAN", "starting_structure": "a measured one from the Crystallography Open Database"}, "ground_state": {"method": "r²SCAN", "program": "dft", "energy_above_hull_meV_per_atom": 0, "magnetic_order": "none"}, "notes_on_the_results": {"notes": ["The plasma frequency is 2.24 eV in the ab plane and 0.33 along c, with a root mean square of 1.84.", "The resistivity times λ is 33.7 × 10⁻¹⁶ Ω m² in the ab plane and 1300 along c, with a harmonic mean of 49.9. A product of over 999 isn't given as a value, since it is only rough, and the k-mesh's noise can make it far too low.", "The remaining notes are on the crystal's structure and ground state.", "The ground state's Fermi level lies about 0.4 eV below a gap of about 0.5 eV, with 1 hole between them for every 11 atoms."]}, "run_times": {"this_property": ["r²SCAN single point with band energies (11 atoms, 256 k-points, bands at 51 k-points): 26 s on 4 vCPUs (AMD EPYC).", "r²SCAN single point with band energies, 4 runs (11 atoms, 256 k-points): from 10 s (bands at 320 k-points) to 26 s (bands at 273 k-points) on 16 vCPUs, summing to 72 s.", "BoltzTraP2, band interpolation and Boltzmann transport, 3 runs (11 atoms, 3 bands): from 2 s (51 irreducible k-points) to 3 s (273 irreducible k-points) on 4 vCPUs (Intel Xeon), summing to 7 s.", "Together these used 21 vCPU-minutes."]}}